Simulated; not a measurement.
{"formula": "La6Mg23P", "space_group": "Fm-3m", "property": "optical response and colour of a metal", "method": {"name": "r²SCAN", "program": "dft", "known_error": "In our tests on 21 metals, its reflectance near 633 nm missed the measured one by 4 percentage points in the median, but by 19 to 28 in copper, TiN and AuAl₂, and in an earlier test by 38 in VN."}, "notes": ["The spectrum is that of independent particles, without local fields or spin–orbit coupling. The free electrons' damping isn't calculated, but taken as 0.1 eV. The transitions between bands are smeared by 0.1 eV, and their lifetimes, which would smooth peaks and dips, are left out.", "A reflectance is a flat surface's at normal incidence, and the colour is that of its mirror reflection in daylight. They and ε are means over polarisations. The film is free-standing and has that mean ε, and the sunlight is AM1.5G. The sphere is far smaller than the wavelength, and a value for a range is a mean over photon energy. The dip is the lowest clear local minimum from 390 to 750 nm, and its place is only rough.", "r²SCAN misplaces the f levels of La, so the transitions from or to them are unreliable.", "The lowest plasmon is taken as the first energy at which ε₁ rises through zero with an ε₂ under 2, or under 5 if that zero is sharp. The strongest peak of energy loss can lie far higher. Over 8 eV ε₁ often grazes zero, so the plasmon can be many eV wide, and another zero could have counted. Its energy hasn't been tested against measurement."], "structure": {"cell": {"a": 14.628}, "sites": [["La", "24e", 0.2979, 0, 0], ["Mg", "4a", 0, 0, 0], ["Mg", "24d", 0, 0.25, 0.25], ["Mg", "32f", 0.1221, 0.1221, 0.1221], ["Mg", "32f", 0.3272, 0.3272, 0.3272], ["P", "4b", 0.5, 0.5, 0.5]], "relaxed_in": "r²SCAN", "starting_structure": "a measured one from the Crystallography Open Database"}, "values": {"unscreened_plasma_energy_of_free_electrons_eV": 2.07, "lowest_plasmon_eV": 10.87, "interband_onset_eV": null, "reflectance_percent": {"450 nm": 56, "550 nm": 68, "633 nm": 71, "650 nm": 71}, "permittivity_at_633_nm": {"ε1": -15, "ε2": 20}, "dip_in_reflectance": {"wavelength_nm": 460, "reflectance_percent": 56}, "interband_ε2": {"0.5 eV": 67, "0.75 eV": 74, "1 eV": 52, "1.25 eV": 39, "1.5 eV": 34, "2 eV": 18, "3 eV": 11, "5 eV": 3.3}, "plasmonic_quality_−ε1/ε2_at_633_nm": 0.78, "colour_CIELAB": {"L*": 86, "a*": -1, "b*": 9, "C*": 9}, "sunlight_absorbed_by_an_opaque_piece_percent": 33, "daylight_through_a_10_nm_film_percent": 27, "absorption_of_a_small_sphere_in_water_um2_per_um3": {"400 to 700 nm": 19, "700 to 1350 nm": 3.8}, "mean_interband_ε2_from_800_to_2500_nm": 53}, "ground_state": {"method": "r²SCAN", "program": "dft", "energy_above_hull_meV_per_atom": 0, "magnetic_order": "none"}, "notes_on_the_results": {"notes": ["The mean ε₁ first rises through zero at 0.39 eV, but with an ε₂ of 82 that is too damped to count as a plasmon. The lowest zero that is sharp, or has little loss, is the plasmon at 10.87 eV.", "The mean ε₂ of the transitions between bands is already over 1 at 0.3 eV, the lowest energy that is looked at, so no onset is given. A clear window, in which it stays under 1 just above the plasmon, is looked for only where the plasmon lies under 5 eV.", "The absorption of a small sphere of it in water has no strong, clear peak between 0.5 and 5 eV, but rises to 157 μm² per μm³ by 5 eV. The sphere's plasmon needs ε₁ near −3.5 and a small ε₂."]}, "run_times": {"this_property": ["r²SCAN single point with independent-particle optics (30 atoms, 5×5×5 k-mesh, 286 empty bands): 27 min on 16 vCPUs (AMD EPYC)."]}}